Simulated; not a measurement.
{"formula": "EuRh2P2", "space_group": "I4/mmm", "property": "vacancy", "of": {"defect": "Eu vacancy", "charge": 0}, "method": {"name": "r²SCAN supercell, relaxed in a fixed cell", "program": "dft", "known_error": "In 25 pure metals the vacancy's energy was 0.3 eV from the measured one on average and up to 1.1 eV off; no alloy or metallic compound was checked, and of magnetic compounds only two oxides, whose O vacancies were 0.3 and 0.9 eV too high."}, "notes": ["It is in an antiferromagnetic supercell of 80 atoms that repeats every 11.4 Å.", "Without a U, a semilocal functional misjudges the 4f shell of Eu. So a vacancy that changes the number of 4f electrons may be 1 eV or more off, and in an oxide one that adds to them is probably too cheap.", "In the compound the chemical potential of Eu is at most its element's, and wherever it is lower, the vacancy costs less by as much.", "The remaining notes are on the crystal's structure and ground state.", "A real form can lie above another if it is made at high pressure or temperature. DFT can also misrank two forms, as r²SCAN puts rutile above anatase, and hcp Co above bcc.", "r²SCAN can make the volume of a compound of divalent Eu 5% too small.", "r²SCAN puts europium's filled 4f states too high, which often closes a gap.", "r²SCAN can choose the wrong magnetic order in a metal."], "structure": {"cell": {"a": 4.014, "c": 9.911}, "sites": [["Eu", "2a", 0, 0, 0], ["Rh", "4d", 0, 0.5, 0.25], ["P", "4e", 0, 0, 0.3846]], "relaxed_in": "r²SCAN", "starting_structure": "a calculated one from the Materials Project"}, "values": {"formation_energy_with_its_atom_put_in_its_element_eV": 3.32, "the_same_with_no_atom_moved_eV": 3.42, "element_as": "distorted bcc Eu (space group Cmme, antiferromagnetic in r²SCAN)", "change_of_net_moment_muB": 6.5}, "ground_state": {"method": "r²SCAN", "program": "dft", "energy_above_hull_meV_per_atom": 70, "magnetic_order": "antiferromagnetic"}, "notes_on_the_results": {"notes": ["Relaxing moves the nearest atoms: 8 P by 0.02 Å inwards; 8 Rh by 0.03 Å inwards.", "A learned potential (PET-OMat) gave DFT its first guess, and found no other low minimum by pushing the atoms around this vacancy.", "The remaining notes are on the crystal's structure and ground state.", "The crystal lies 70 meV per atom above another structure of this formula, one built by analogy with a form of EuIr₂P₂, in space group P3_221."]}, "run_times": {"this_property": ["The learned potential PET-OMat, relaxations of a supercell with a vacancy (79 atoms, 1 defect position): 46 s on 16 vCPUs (AMD EPYC).", "r²SCAN relaxation in a fixed cell, 2 runs (16 k-points, spin-polarised, 4 steps): 46 s (79 atoms) and 1.8 min (80 atoms) on 16 vCPUs.", "r²SCAN single point, 3 runs (spin-polarised): from 30 s (10 atoms, 1,000 k-points) to 5.2 min (79 atoms, 5×5×5 k-mesh) on 16 vCPUs (Intel Xeon), summing to 7.0 min.", "r²SCAN single point (10 atoms, 128 k-points, spin-polarised): 13 s on 4 vCPUs (Intel Xeon).", "Together these used 2.8 vCPU-hours.", "Its runs, timed or not, include those on the perfect crystal, but not any shared ones behind its element's energy."]}}